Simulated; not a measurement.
{"formula": "ZrIrCuSn", "space_group": "F-43m", "property": "band gap", "method": {"name": "HSE06, without phonons or spin–orbit coupling, but for the values that name the coupling", "program": "dft", "known_error": "In our tests on nine compounds of Pd, Pt or Ir without moments, none an oxide, fluoride or chloride, HSE06 missed the measured gap by 0.3 eV on average, either way."}, "notes": ["In our tests on eight semiconductors of Ru or Ir, HSE06's gaps were 0.3 eV wider than measured on average, and r²SCAN's were the nearer in six.", "HSE06's band edges were sought on its k-mesh, at points where the ground state's bands lie at or near their edges, and where its own levels pointed to a narrower gap. So a place that symmetry doesn't fix is usually taken from those bands, and is only rough.", "The change that spin–orbit coupling makes to the gap is from HSE06 made self-consistent with it.", "Coordinates of k are in the reciprocal axes of the conventional cell."], "structure": {"cell": {"a": 6.468}, "sites": [["Zr", "4a", 0, 0, 0], ["Ir", "4c", 0.25, 0.25, 0.25], ["Cu", "4d", 0.75, 0.75, 0.75], ["Sn", "4b", 0.5, 0.5, 0.5]], "relaxed_in": "r²SCAN", "starting_structure": "a calculated one from the Open Quantum Materials Database"}, "values": {"band_gap_eV": 0.7, "gap_type": "indirect", "valence_top_at": "near k = (0.39, 0.39, 0.01)", "conduction_bottom_at": "X", "least_direct_gap_eV": 1.51, "least_direct_gap_at": "L", "band_gap_with_spin_orbit_eV": 0.78, "least_direct_gap_with_spin_orbit_eV": 1.5}, "ground_state": {"method": "r²SCAN", "program": "dft", "energy_above_hull_meV_per_atom": 97, "band_gap_eV": 0.3, "band_gap_with_spin_orbit_eV": 0.37, "magnetic_order": "none"}, "run_times": {"this_property": ["HSE06 single point with band energies, 2 runs (4 atoms): 5 s (4×4×4 k-mesh, bands at 1 k-point) and 10 s (6×6×6 k-mesh, bands at 2 k-points) on 16 vCPUs (AMD EPYC).", "HSE06+SOC single point with band energies (4 atoms, 4×4×4 k-mesh, bands at 1 k-point): 27 s on 16 vCPUs (AMD EPYC).", "Together these used 11 vCPU-minutes."]}}